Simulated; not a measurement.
{"step": "Al(CH2CHCH2)I* → AlI* + CH2CHCH2*", "face": "NiAl(100)", "about": "Part of a network of reactions for the thermal atomic layer deposition of NiAl on itself. The slab was cut from the crystal at rev-vdW-DF2's lattice (a = 2.881 Å), and is 8.6 Å thick, with its lowest 57% of atoms held and Al outermost. In rev-vdW-DF2 its surface energy is 26% above that of the lowest face that was tried, (110), at chemical potentials midway between those of the film's equilibria with its two neighbouring solids. In rev-vdW-DF2's tests of this slab with Cl, CO and an adatom, a finer k-mesh than the energies' moved an energy of adsorption by up to 0.02 eV (1.4%), a wider cell (where the site was the same) by 0.007 eV (0.4%), and more held layers by 0.03 eV (1.9%), where the percentages are of those energies' mean size.", "method": "Plane-wave PAW DFT in our DFT code. rev-vdW-DF2 made the structures and vibrations, from starts that learned potentials proposed, and r²SCAN+rVV10, optB88-vdW and RPBE are single points on those structures. optB88-vdW is close kin to rev-vdW-DF2, so their agreement shows little, and RPBE has no dispersion, so it binds large fragments too weakly. A star marks what is adsorbed. Each fragment is alone in its cell on a clean face, where a film that grows is crowded and rough. Energies are electronic, with no zero-point energy unless they say so. The slab is Al48Ni36, with its lowest 48 atoms held, in a cell of 1.00 nm² by 25 Å, with a dipole correction. Its k-mesh is 2×2 shifted for structures and 3×3 shifted for energies, which are extrapolated from a Gaussian smearing of 0.2 eV. Each energy had a search for lower electronic states. rev-vdW-DF2's also tested for a magnet, and the other methods have spin only where it found one. Wavenumbers are with the slab held still, so by the reduced mass the stretch of a bond to one of its atoms is too low, by up to about half where that atom is much the lighter. Reactants and products are each at their lowest found, and apart, from runs that aren't among those timed here. Atoms count as bonded within 1.22 times the sum of their covalent radii plus 0.1 Å, and hollows of different stacking aren't told apart.", "search": "The learned potential PET-MAD began 32 scans, and refined the lowest, which it also tried at 24 other places. Another learned potential climbed from 32 copies of the lowest tops. DFT tried 2 of the lowest paths, and a lower one may exist. Moves between sites and conformers are taken to be faster than the step. One calculator jumped between all these structures, which is the likely cause of any warning on its trajectory's energy.", "known_errors": ["Against 15 barriers of small molecules on Ru, Rh, Ir and NiAl, derived from measurements (three are those of functionals that match molecular beams, one of them RPBE), the mean absolute error was 0.41 eV (46% of the mean size) in rev-vdW-DF2, 0.50 (55%) in r²SCAN+rVV10, 0.35 (39%) in optB88-vdW and 0.16 (18%) in RPBE. On average rev-vdW-DF2 put the 7 from the gas 0.56 eV (77%) too low, the 5 splittings on the surface 0.29 eV (31%) too low and the 3 recombinations 0.28 eV (22%) too high. In rev-vdW-DF2, 29 differences between them of over 0.2 eV (0.87 on average) were 58% off, and 86% had the right sign. So rev-vdW-DF2 missed our pass mark (0.2 eV and 25%, with differences under 50% off and 85% right in sign). RPBE met it. Trends between faces are barely tested. No measured case had a halogen, a precursor or a large ligand, or was on Mo or a silicide.", "In all 26 whole reactions that were checked against tabulated enthalpies (of metal halides, carbonyls and RuO₄), all four methods put the way from the gaseous precursor to the film too far uphill, by a mean 1.6 to 1.9 eV a molecule (47% to 57% of the mean size). Their spread doesn't show this error, and how it's shared among the steps is unknown.", "A random 162 steps were searched again on PET-MAD alone, about three times as hard and from another seed. In rev-vdW-DF2 its top was over 0.1 eV lower (about 14% of a typical barrier) in 24, and that much higher in 11. Only 10 of the lower ones were converged saddles that lead to the products, and those were at most 0.5 eV lower.", "As a test of the program alone, VASP made r²SCAN+rVV10 single points on the same structures for 1099 steps of smaller fragments without spin. Its barriers differed from our DFT code's by a mean 0.004 eV (0.6% of their mean size), and by at most 0.03."], "outcome": "The top is a saddle that was converged on DFT's forces, with a negative curvature along its mode. DFT relaxations from its two sides gave the structures before and after it. Those could stop at 0.05 eV/Å, so either may be a shelf and no true minimum.", "top_above_the_reactants_eV": {"rev-vdW-DF2": 0.17, "r²SCAN+rVV10": 0.1, "optB88-vdW": 0.25, "RPBE": 0.28, "range": "0.18 eV, 90% of their mean size (0.15 eV without RPBE)"}, "reaction_energy_eV": {"rev-vdW-DF2": -0.7, "r²SCAN+rVV10": -0.79, "optB88-vdW": -0.71, "RPBE": -1.03, "range": "0.33 eV, 41% of their mean size (0.09 eV without RPBE)", "signs": "agree"}, "rates": {"about": "By transition-state theory, at kT/h over the highest in free energy of the top and the two sides, with no tunnelling, diffusion or count of equivalent paths. Where two fragments meet, a constant is per site, and is to be multiplied by both coverages. The adsorbate's atoms vibrate harmonically on a rigid slab, with imaginary modes and those under 50 cm⁻¹ raised to that, which understates the entropy of what is loosely bound.", "°C": [200, 300, 400], "forward": {"rev-vdW-DF2_zero_point_change_to_the_top_eV": -0.03, "rev-vdW-DF2_prefactor_over_the_top_at_300_°C_per_s": "2.9e+12", "log10_rate_constant_per_s": {"rev-vdW-DF2": [10.9, 11.2, 11.4], "r²SCAN+rVV10": [11.7, 11.9, 12.0], "optB88-vdW": [10.1, 10.5, 10.8], "RPBE": [9.8, 10.3, 10.7], "range": [1.9, 1.6, 1.3], "range_without_RPBE": [1.6, 1.4, 1.2]}}, "backward": {"rev-vdW-DF2_zero_point_change_to_the_top_eV": -0.04, "rev-vdW-DF2_prefactor_over_the_top_at_300_°C_per_s": "3.7e+12", "log10_rate_constant_per_s": {"rev-vdW-DF2": [3.7, 5.2, 6.3], "r²SCAN+rVV10": [3.5, 5.1, 6.2], "optB88-vdW": [2.7, 4.4, 5.7], "RPBE": [-1.0, 1.4, 3.0], "range": [4.7, 3.8, 3.3], "range_without_RPBE": [1.0, 0.8, 0.6]}}}, "in_rev-vdW-DF2": {"apart": {"Al(CH2CHCH2)I*": "Al to 2 Al; C to 1 Al (×2); I to 1 Al", "AlI*": "Al to 4 Al", "CH2CHCH2*": "C to 1 Al (×3)"}, "along_the_path": {"before": {"eV_against_the_top_on_the_structures_mesh": 0.0, "parting_Al1–C2_Å": 2.36, "bonded": "Al to 4 Al; C to 1 Al (×3); I to 1 Al"}, "top": {"eV_against_the_top_on_the_structures_mesh": 0.0, "parting_Al1–C2_Å": 2.52, "bonded": "Al to 4 Al; C to 1 Al (×3); I to 1 Al"}, "after": {"eV_against_the_top_on_the_structures_mesh": -0.11, "parting_Al1–C2_Å": 3.46, "bonded": "Al to 2 Al; C to 1 Al (×3); I to 1 Al"}}, "at_the_top": {"bonds_to_the_slab_Å": {"Al1–Al(s)": [2.55, 2.68, 2.76, 2.99], "C2–Al(s)": [2.11], "C5–Al(s)": [2.05], "C7–Al(s)": [2.04], "I10–Al(s)": [2.79]}, "own_bonds_Å": {"Al1–C2": 2.52, "C2–C5": 1.55, "C5–C7": 1.55, "Al1–I10": 2.78}, "bader_charge_e": -2.31, "bader_charges_e": {"Al1": 0.47, "C2": -0.74, "C5": -0.57, "C7": -0.64, "I10": -0.72}, "work_function_eV": {"clean": 4.22, "with_it": 4.16}, "largest_move_of_a_slab_atom_Å": 0.16, "wavenumbers_cm-1": "36 51 64 91 149 171 187 202 266 369 405 442 513 558 606 788 926 961 1031 1047 1117 1133 1226 1331 1364 2697 2877 2885 2897 2941", "structure_Å": "Al1 0.00 0.00 1.75; C2 -2.39 -0.76 2.04; H3 -1.69 -0.72 2.92; H4 -3.19 -0.05 2.33; C5 -2.95 -2.19 1.92; H6 -3.70 -2.33 2.72; C7 -1.90 -3.33 1.99; H8 -2.36 -4.21 2.48; H9 -1.02 -3.05 2.60; I10 -0.80 2.46 2.78; Al(s) -0.57 2.35 0.00; Al(s) -2.16 -0.12 0.04; Al(s) 0.28 -1.74 -0.09; Al(s) 1.89 0.79 0.03; Al(s) -3.80 -2.40 0.07; Al(s) -1.39 -3.95 0.12"}}, "doubts": ["Some of these results are doubtful; see the notes after them."], "notes_on_the_results": {"doubts": ["On a rigid slab the saddle has no imaginary mode, so its lowest one is left out of the rates."]}, "run_times": ["a search for a fragment's poses with the learned potential PET-MAD (94 atoms): 654 s on 16 vCPUs (AMD EPYC).", "a search for a step's saddles with the learned potential PET-MAD (94 atoms): 2,051 s on 16 vCPUs (Intel Xeon).", "rev-vdW-DF2 search for a saddle and its ends in our DFT code, with the learned potential PET-MAD choosing the steps, 2 runs (94 atoms): 252 to 340 s each on 16 vCPUs (AMD EPYC).", "rev-vdW-DF2 relaxation of a slab in our DFT code (84 atoms): 53 s on 16 vCPUs (Intel Xeon).", "rev-vdW-DF2 single point on a slab in our DFT code, with a search for lower electronic states, 3 runs (84 to 94 atoms): 25 to 516 s each on 16 vCPUs (AMD EPYC, Intel Xeon).", "r²SCAN+rVV10 single point on a slab in our DFT code, with a search for lower electronic states, 2 runs (84 to 94 atoms): 109 to 214 s each on 16 vCPUs (AMD EPYC, Intel Xeon).", "optB88-vdW single point on a slab in our DFT code, with a search for lower electronic states, 2 runs (84 to 94 atoms): 37 to 43 s each on 16 vCPUs (AMD EPYC).", "RPBE single point on a slab in our DFT code, with a search for lower electronic states, 2 runs (84 to 94 atoms): 29 to 58 s each on 16 vCPUs (AMD EPYC, Intel Xeon).", "searches for saddles and their ends with a learned potential, and not DFT (94 atoms): 28 s on one shared H100.", "rev-vdW-DF2 force constants of an adsorbate by finite differences in our DFT code, 2 runs (94 atoms): 353 to 362 s each on 16 vCPUs (AMD EPYC)."]}